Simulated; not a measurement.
{"formula": "Ti12Al3Si", "space_group": "Pmmm", "property": "orbital make-up of the electronic states", "method": {"name": "r²SCAN, with Löwdin's projections of the states", "program": "our DFT code", "known_error": "In our tests on 61 crystals, our DFT code and VASP agreed within 0.05 eV on a centre and 1 point on a share nine times in ten, but another choice of orbitals often changes a share by 10 to 60% of itself, and typically moves a centre by 0.1 eV, or by 0.3 for an early metal's d and 0.7 for a metal's p."}, "notes": ["Our DFT code projects the states on free atoms' orbitals, made orthogonal by Löwdin's method, and our own script averages over energy, so counts and shares are approximate.", "A shell's centre is the mean energy of the middle 80% of its filled states, over all its element's atoms, and its marks are the means around their 10% and 90% points. Its count includes its share of the bonds, so a formally empty shell has one too.", "Energies are from the Fermi level, and states are counted down to −17 eV. A shell may have gaps between its marks, so its centre is a mean and needn't be a level. Weight in a distant band can pull a mark far out, and the centre too.", "Densities of states are of both spins, and are converged to about 5%, except beside narrow peaks and in dips. Those at the Fermi level are averaged over about 0.1 eV, so beside a steep edge they take in its tail.", "The rest of the states lies in shells that aren't named, such as most elements' outer s, or in no orbital, as between the atoms. Most metals' empty p shells aren't projected on, so their neighbours' counts and shares take in part of that weight.", "The remaining notes are on the crystal's structure and ground state.", "r²SCAN can give a metal moments that are too large, or that the real one lacks, and can choose the wrong order."], "caution": "The crystal's structure or ground state is in some doubt; see the notes after the results.", "structure": {"cell": {"a": 5.115, "b": 5.088, "c": 10.151}, "sites": [["Ti", "2m", 0, 0.2494, 0], ["Ti", "2n", 0, 0.2529, 0.5], ["Ti", "2s", 0.5, 0, 0.1241], ["Ti", "2s", 0.5, 0, 0.3764], ["Ti", "4x", 0.2527, 0.5, 0.2552], ["Al", "1f", 0.5, 0.5, 0], ["Al", "2q", 0, 0, 0.2513], ["Si", "1h", 0.5, 0.5, 0.5]], "relaxed_in": "r²SCAN", "starting_structure": "a calculated one from the Alexandria database"}, "values": {"filled_shells": {"Ti 3d": {"electrons_per_atom": 2.9, "centre_eV": -1.29, "lower_mark_eV": -3.2, "upper_mark_eV": -0.3}, "Al 3p": {"electrons_per_atom": 2.7, "centre_eV": -2.31, "lower_mark_eV": -4.1, "upper_mark_eV": -0.9}, "Si 3p": {"electrons_per_atom": 3.4, "centre_eV": -3.2, "lower_mark_eV": -4.4, "upper_mark_eV": -1.4}}, "states_at_the_fermi_level_per_eV_per_atom": 1.02, "mean_states_per_eV_per_atom_in_ranges_from_the_fermi_level": {"−1.5 to 0 eV": 1.15, "−0.3 to 0 eV": 0.88, "0 to 0.3 eV": 1.29, "0 to 1.5 eV": 0.99}, "shares_at_the_fermi_level_percent": {"Ti 3d": 85, "Al 3p": 5, "Si 3p": 1, "the rest": 9}, "states_at_the_fermi_level_per_eV_per_atom_of_its_element": {"Ti 3d": 1.15, "Al 3p": 0.29, "Si 3p": 0.16}}, "ground_state": {"method": "r²SCAN", "program": "our DFT code", "energy_above_hull_meV_per_atom": 72, "magnetic_order": "ferrimagnetic", "kind_of_order_is_decided_in_this_method": false}, "notes_on_the_results": {"notes": ["Within 1.5 eV of the Fermi level the density of states, per eV and atom and averaged over about 0.1 eV, is highest (1.55) at +0.45 eV. It stays above half of that from −1.78 to +0.88 eV, which reaches beyond those 1.5 eV. Within 1.5 eV of the Fermi level it is lowest (0.43) at +1.05 eV.", "The remaining notes are on the crystal's structure and ground state.", "The magnetic order is undecided, since the lowest states are too close to rank with confidence.", "In its magnetic order, a distortion shifts atoms by up to 0.01 Å, which is averaged out in the structure that is given."]}, "run_times": {"this_property": ["Our DFT code, r²SCAN single point with density of states (32 atoms, 112 k-points, 832-point k-mesh for the density of states, spin-polarised): 6.7 min on 16 vCPUs (AMD EPYC)."]}}